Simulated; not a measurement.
{"formula": "CuAu4", "space_group": "C2/m", "property": "relaxed structure and formation energy", "method": {"name": "r²SCAN", "program": "dft", "known_error": "On alloys and other crystals with few anions or none in our tests, it missed measured formation enthalpies by 0.05 eV per atom and volumes by 1.5% on average. Its competing phases and elements may have used any of our builds. Put on one zero, their energies agreed within 0.13 meV per atom in nine of ten, but about one magnetic run in fifty ended in another state."}, "notes": ["A learned potential took the relaxation's first steps, and DFT finished it. No distortion of lower symmetry was looked for, except any that an order of spins or orbitals brings, so the crystal may be unstable against one.", "The values with spin–orbit coupling rest on a further run, with no atom moved. All the others leave it out.", "The hull is built from a list of measured and predicted phases of these elements, in the same method. Most of those were relaxed by a learned potential and then loosely by DFT, which in a few left the potential's cell as it was.", "In our tests the cohesive energies of 22 transition metals missed by 0.4 eV per atom on average, and a compound carries its elements' errors in proportion.", "The states at the Fermi level are averaged over about 0.1 eV.", "A label such as Au1 counts that element's sites, in the structure's order.", "The formation energy is relative to fcc Cu and fcc Au."], "values": {"formation_energy_eV_per_atom": -0.012, "energy_above_hull_meV_per_atom": 16, "cohesive_energy_eV_per_atom": 3.53, "band_gap_eV": 0.0, "states_at_fermi_level_per_eV_per_atom": 0.26, "unenhanced_sommerfeld_coefficient_mJ_per_K2_per_mol_of_atoms": 0.62, "density_g_per_cm3": 17.21, "volume_Å3_per_atom": 16.43, "magnetic_order": "none", "formation_energy_with_spin_orbit_eV_per_atom": -0.015, "band_gap_with_spin_orbit_eV": 0.0, "states_at_fermi_level_with_spin_orbit_per_eV_per_atom": 0.27, "dimensions_of_bonding": 3, "is_polar": false, "nearest_neighbours_Å": {"Cu–Au": 2.67}, "neighbours": {"Cu": "8 Au at 2.67 Å and 2 Cu at 2.88 Å", "Au1": "2 Cu at 2.67 Å and 9 Au at 2.87 to 2.94 Å", "Au2": "2 Cu at 2.67 Å and 10 Au at 2.88 to 3.27 Å"}, "lowest_mixture_of_other_formulas": [{"formula": "CuAu2", "space_group": "I4/mmm", "share_of_atoms": 0.6, "formation_energy_eV_per_atom": -0.046, "structure_is_from": "Alexandria"}, {"formula": "Au", "share_of_atoms": 0.4}], "energy_above_that_mixture_meV_per_atom": 16}, "structure": {"cell": {"a": 10.105, "b": 2.875, "c": 7.253, "beta": 128.75}, "sites": [["Cu", "2a", 0, 0, 0], ["Au", "4i", 0.2182, 0, 0.8049], ["Au", "4i", 0.4121, 0, 0.6277]], "relaxed_in": "r²SCAN", "before_relaxation": {"source": "a calculated one from the Alexandria database", "space_group": "C2/m", "cell": {"a": 9.934, "b": 2.905, "c": 7.185, "beta": 124.85}, "sites": [["Cu", "2a", 0, 0, 0], ["Au", "4i", 0.2175, 0, 0.8054], ["Au", "4i", 0.4121, 0, 0.623]]}}, "notes_on_the_results": {"notes": ["Another structure of this formula, one from Alexandria in space group I4/mmm, lies 14 meV per atom below the crystal. That structure has a formation energy of −0.026 eV per atom and 16.3 Å³ per atom, and is listed with 5 atoms in its primitive cell. On its own mesh of k-points, that structure's gap is zero in r²SCAN.", "No lower state came from starting with parallel spins."]}, "run_times": {"relaxation_and_ground_state": ["The learned potential PET-MAD, first guess at the structure, which DFT may not use (5 atoms): 16 s on 4 vCPUs (AMD EPYC).", "r²SCAN single point, 5 runs (5 atoms): from 10 s (400 k-points, light settings) to 24 s (1,152 k-points) on 4 vCPUs (Intel Xeon), summing to 89 s.", "r²SCAN relaxation, 2 runs (5 atoms): 12 s (450 k-points, 9 steps) and 24 s (1,152 k-points, 14 steps) on 16 vCPUs.", "r²SCAN single point with band energies (5 atoms, 540 k-points, bands at 672 k-points): 14 s on 16 vCPUs (Intel Xeon).", "r²SCAN single point with density of states (5 atoms, 240 k-points, 1,920-point k-mesh for the density of states): 8 s on 16 vCPUs (AMD EPYC).", "r²SCAN+SOC single point with density of states (5 atoms, 240 k-points, 1,920-point k-mesh for the density of states): 17 s on 16 vCPUs (AMD EPYC).", "Together these used 27 vCPU-minutes."]}}